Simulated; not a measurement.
{"formula": "NaMoF6", "space_group": "C2/m", "property": "lattice thermal conductivity", "of": {"temperature_K": 300}, "method": {"name": "harmonic phonons by finite displacements in r²SCAN+U", "program": "Our DFT code for the forces and phonopy 4.13 for the interpolation, with our own scripts for the force constants and sums", "known_error": "In our tests of r²SCAN, 11 of 136 crystals with a measured structure had an imaginary mode, and in 7 crystals whose lowest mode was at 20i to 73i cm⁻¹, VASP's lay within 9 cm⁻¹ of it."}, "notes": ["Wavevectors q are in the reciprocal axes of the conventional cell.", "The remaining notes are on the crystal's structure and ground state.", "The gap in r²SCAN+U may be too narrow, but a U on Mo or W can also open a gap in a crystal that is really a metal.", "r²SCAN+U can choose the wrong magnetic order, or give one to a crystal that really has none.", "A U can give moments to a compound with one d electron that really has none, as it does the metal SrVO₃, and VO₂, whose ions really pair.", "With a U, an order of the d orbitals can distort a crystal far more than it really does."], "caution": "Some of these results are doubtful; see the notes after them.", "values": {"conductivity_W_per_m_K": null}, "structure": {"cell": {"a": 9.71, "b": 5.978, "c": 5.562, "beta": 124.71}, "sites": [["Na", "2a", 0, 0, 0], ["Mo", "2d", 0, 0.5, 0.5], ["F", "4i", 0.2729, 0, 0.1674], ["F", "8j", 0.0498, 0.2724, 0.3276]], "relaxed_in": "r²SCAN+U (U = 2.7 eV on Mo)", "starting_structure": "a calculated one from the Materials Project"}, "ground_state": {"method": "r²SCAN+U", "program": "our DFT code", "energy_above_hull_meV_per_atom": 0, "magnetic_order": "ferromagnetic", "kind_of_order_is_decided_in_this_method": false}, "notes_on_the_results": {"notes": ["No conductivity was calculated, since the Boltzmann equation needs every phonon to be real.", "There are imaginary modes at 3 of the 7 wavevectors that were calculated. The lowest calculated mode is 19i cm⁻¹ at q = (1/2, 0, 0). It has 92% of its kinetic energy on F. F moves furthest. So the crystal would probably distort at 0 K, unless zero-point motion prevents it. Heat can make such a structure stable, which harmonic phonons can't show.", "Its d or f orbitals are ordered, and how its modes split depends on which of their states the search found.", "The remaining notes are on the crystal's structure and ground state.", "The crystal's relaxation moved far from the starting structure.", "The crystal's relaxation began in space group Fm-3m with 8 atoms in the primitive cell, and didn't keep that symmetry.", "The magnetic order is undecided, since the lowest states are too close to rank with confidence."]}, "run_times": {"this_property": ["Our DFT code, r²SCAN+U single point, 2 runs (8 atoms, spin-polarised): 18 s (192 k-points) and 20 s (200 k-points) on 4 vCPUs (AMD EPYC).", "Our DFT code, r²SCAN+U single point, 75 runs (spin-polarised): from 14 s (8 atoms, 192 k-points) to 76 s (32 atoms, 50 k-points) on 16 vCPUs (AMD EPYC), summing to 41 min.", "Our DFT code, PBEsol+U single point, 5 runs (8 atoms, spin-polarised): from 6 s (45 k-points, light settings) to 20 s (288 k-points) on 4 vCPUs (AMD EPYC), summing to 47 s.", "Our DFT code, PBEsol+U search for the lowest filling of the orbitals, 2 runs (8 atoms, spin-polarised, light settings): 4 s (16 k-points) and 44 s (3×3×3 k-mesh) on 4 vCPUs (AMD EPYC).", "Our DFT code, PBEsol+U relaxation (8 atoms, 4×4×4 k-mesh, spin-polarised, 11 steps): 31 s on 4 vCPUs (AMD EPYC).", "Our DFT code, PBEsol+U single point with band energies (8 atoms, 288 k-points, bands at 134 k-points, spin-polarised): 11 s on 16 vCPUs (AMD EPYC).", "Our DFT code, PBEsol+U single point with band energies, 2 runs (8 atoms, 288 k-points, spin-polarised): 17 s (bands at 28 k-points) and 17 s (bands at 11 k-points) on 4 vCPUs (AMD EPYC).", "Our DFT code, PBEsol+U DFPT permittivity and Born charges with their ground state (8 atoms, 105 k-points, further k-points of its own for the field's response, spin-polarised): 55 s on 16 vCPUs (AMD EPYC).", "phonopy, phonon spectrum and thermal properties from given force constants (8 atoms): 2 s on 4 vCPUs (AMD EPYC).", "phonopy, phonon density of states from given force constants (8 atoms): 2 s on 4 vCPUs (AMD EPYC).", "Together these used 11 vCPU-hours."]}}